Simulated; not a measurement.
{"formula": "Ni3V2O8", "space_group": "Cmce", "property": "relaxed structure and ground state", "method": {"name": "r²SCAN", "program": "VASP 6.6.1", "in_general": "The crystal is relaxed with density functional theory in VASP, a plane-wave PAW code, using r²SCAN, a meta-GGA functional, with spin. DFT starts from a learned potential's guess (PET-MAD or PET-OMat) where that lies near the starting structure, and from the starting structure too where the guess goes far. A few collinear magnetic orders are tried wherever a moment survives, and the relaxation keeps the starting symmetry unless such an order lowers it. All this is at 0 K, for perfectly ordered crystals, without zero-point energy, spin–orbit coupling, a Hubbard U or long-range dispersion forces. VASP gives the energies, forces and stresses, and our own optimiser moves the atoms and the cell, with the stress corrected for the finite cutoff."}, "structure": {"cell": {"a": 5.88, "b": 11.369, "c": 8.203}, "sites": [["Ni", "4a", 0, 0, 0], ["Ni", "8e", 0.25, 0.1303, 0.25], ["V", "8f", 0, 0.1243, 0.6183], ["O", "8f", 0, -0.0004, 0.2454], ["O", "8f", 0, 0.248, 0.2303], ["O", "16g", 0.2357, 0.1185, 0.4978]], "relaxed_in": "r²SCAN", "starting_structure": "a measured one from the Crystallography Open Database", "before_relaxation": {"space_group": "Cmce", "cell": {"a": 5.933, "b": 11.385, "c": 8.239}, "sites": [["Ni", "4a", 0, 0, 0], ["Ni", "8e", 0.25, 0.131, 0.25], ["V", "8f", 0, 0.124, 0.62], ["O", "8f", 0, 0.001, 0.241], ["O", "8f", 0, 0.249, 0.233], ["O", "16g", 0.237, 0.121, 0.495]]}}, "values": {"volume_Å3_per_atom": 10.54, "density_g_per_cm3": 4.92, "formation_energy_eV_per_atom": -1.984, "cohesive_energy_eV_per_atom": 5.49, "band_gap_eV": 2.06, "least_direct_gap_eV": 2.14, "magnetic_order": "ferrimagnetic", "net_spin_moment_μB_per_formula_unit": 2.0, "largest_atomic_spin_moment_μB": 1.61}, "measured": ["Measured at an unlisted temperature: a = 5.933 Å, b = 11.385 Å and c = 8.239 Å (Isasi, Journal of Alloys and Compounds 322, 89, 2001; COD 1526438). The relaxed volume is 1.5% smaller. In the measured cell, the relaxed fractional coordinates put every atom within 0.04 Å of its measured place."], "notes_on_the_results": {"notes": ["Relaxed Ni₃V₂O₈: space group Cmce, 26 atoms in the primitive cell, 10.54 Å³ per atom, 4.92 g/cm³", "Neighbours: Ni1 has 6 O (2 at 2.01 and 4 at 2.06 Å) [NiO₆ octahedron, angles 82 to 98°]. Ni2 has 6 O (2 at 1.99, 2 at 2.04 and 2 at 2.09 Å) [NiO₆ octahedron, angles 87 to 96°]. V has 4 O (2 at 1.70, 1 at 1.72 and 1 at 1.80 Å) [VO₄ tetrahedron]. O1 has 1 V at 1.80 Å and 3 Ni (1 at 2.01 and 2 at 2.09 Å). O2 has 1 V at 1.72 Å and 2 Ni at 1.99 Å. O3 has 1 V at 1.70 Å and 2 Ni at 2.04 and 2.06 Å. The shortest Ni–Ni distance is 2.93 Å, Ni–V 3.33 Å and V–V 3.43 Å.", "Formation energy: −1.984 eV per atom, from ferromagnetic fcc Ni (space group Fm-3m), bcc V (space group Im-3m) and O₂ molecules.", "Magnetism: undecided, since the lowest states are too close to rank with confidence. One has opposed spins and no net moment, and the results here are for another, which is ferrimagnetic, with a net moment of 2.00 μB per formula unit (μ₀M = 0.170 T). Spins are opposed in half of the Ni1–Ni2 pairs at 2.93 Å and in all of the Ni2–Ni2 pairs at 2.94 Å. The moments within atomic spheres, whose radii are about 0.4 of each atom's shortest bond and so grow with it, are Ni1 1.61; Ni2 ±1.61; V 0.04; O1 0.04; O3 0.05 and 0.00 μB.", "This is the lowest state found from 18 collinear starts. On the structure relaxed from parallel spins, rougher runs with fewer k-points give the states these energies in meV per Ni, by the share of pairs that are opposed: half of Ni1–Ni2 at 2.93 Å, all of Ni2–Ni2 at 2.94 Å, all of Ni1–Ni1 at 5.05 Å and all of Ni2–Ni2 at 5.06 Å, −1.9; this order (half of Ni1–Ni2 at 2.93 Å, all of Ni2–Ni2 at 2.94 Å, none of Ni1–Ni1 at 5.05 Å and all of Ni2–Ni2 at 5.06 Å), −1.5; half of Ni1–Ni2 at 2.93 Å, all of Ni2–Ni2 at 2.94 Å, all of Ni1–Ni1 at 5.05 Å and none of Ni2–Ni2 at 5.06 Å, −0.8; parallel, 0; all of Ni1–Ni2 at 2.93 Å, none of Ni2–Ni2 at 2.94 Å, none of Ni1–Ni1 at 5.05 Å and none of Ni2–Ni2 at 5.06 Å, +0.5. With the full k-points, and relaxed only where that promised a gain, this state lies 1.9 meV per Ni below parallel spins. Relaxing this order promised next to no gain, so its structure is the one to which the parallel start relaxed. The order that is lowest in the list ends 0.1 meV per Ni above this one. In the rougher runs, an opposed order at −0.8 meV per Ni has a gap in r²SCAN that is 0.40 eV wider than parallel spins'. The list leaves out further states, from −0.2 up.", "Band gap (r²SCAN): 2.06 eV, from the top of the valence bands at the zone-boundary point k = (0, 1, 0) in the majority spin to the bottom of the conduction bands at a point near k = (0.05, 0.05, 0.43) in the other. The least direct gap within one spin is 2.14 eV, at a point near k = (0.01, 0, 0.4). Here k is in the reciprocal axes of the conventional cell."]}, "run_times": {"this_calculation": ["The learned potential PET-OMat, first guess at the structure, which DFT may not use (26 atoms): 10 s on 4 vCPUs (AMD EPYC).", "VASP, r²SCAN single point, 7 runs (26 atoms, light settings): from 13 min (3×3×3 k-mesh) to 20 min (3×3×3 k-mesh, spin-polarised) on 4 vCPUs, summing to 2.0 h.", "VASP, r²SCAN single point, 16 runs (spin-polarised): from 4.8 min (26 atoms, 3×3×3 k-mesh, light settings) to 36 min (52 atoms, 12 k-points, light settings) on 16 vCPUs, summing to 4.4 h.", "The learned potential PET-OMat, finite-difference Hessian to precondition DFT's relaxation (26 atoms): 19 s on 4 vCPUs (AMD EPYC).", "VASP, r²SCAN relaxation (26 atoms, 3×3×3 k-mesh, spin-polarised, 3 steps): 20 min on 16 vCPUs (AMD EPYC).", "VASP, r²SCAN single point with band energies (26 atoms, 90 k-points, bands at 176 k-points, spin-polarised): 90 min on 32 vCPUs (AMD EPYC).", "Together these used 132 vCPU-hours."]}}